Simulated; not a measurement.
{"formula": "NaMg(SO4)F", "space_group": "C2/c", "property": "effective masses", "method": {"name": "r²SCAN without spin–orbit coupling or phonons, as the bare bands' conductivity masses, averaged over each edge's carriers at 300 K", "program": "The DFT code and BoltzTraP2 26.3.1", "known_error": "We have no test on bands as narrow as its holes', whose masses depend strongly on the functional, and whose real carriers often hop as small polarons, while in our tests the electrons' masses of 12 semiconductors were 8% off HSE06's."}, "notes": ["A carrier's mass is the harmonic mean over directions.", "The distance to the next band is the least at one k-point, among the states within 0.1 eV of the edge.", "The remaining notes are on the crystal's structure and ground state.", "The gap in r²SCAN is typically 20 to 30% too narrow, by our tests."], "structure": {"cell": {"a": 6.633, "b": 8.569, "c": 7.043, "beta": 114.13}, "sites": [["Na", "4e", 0, 0.3305, 0.25], ["Mg", "4a", 0, 0, 0], ["S", "4e", 0, 0.677, 0.25], ["O", "8f", 0.0994, 0.2238, 0.638], ["O", "8f", 0.1697, 0.4252, 0.9015], ["F", "4e", 0, 0.0791, 0.25]], "relaxed_in": "r²SCAN", "starting_structure": "a calculated one from the Materials Project"}, "values": {"electron_mass_mₑ": 0.52, "electron_masses_by_direction_mₑ": {"at 23° from c": 0.51, "along b": 0.51, "at 23° from the normal to the bc plane": 0.55}, "electron_density_of_states_mass_mₑ": 0.52, "effective_density_of_conduction_states_at_300_K_per_cm3": 9.3e+18, "conduction_bottom_at": "Γ", "distance_to_the_next_conduction_band_eV": 2.45, "hole_mass_mₑ": 9.4, "hole_masses_by_direction_mₑ": {"at 21° from the normal to the bc plane": 5.1, "along b": 12, "at 21° from c": 24}, "hole_density_of_states_mass_mₑ": 11, "effective_density_of_valence_states_at_300_K_per_cm3": 8.7e+20, "valence_top_at": "Γ", "distance_to_the_next_valence_band_eV": 0.0}, "ground_state": {"method": "r²SCAN", "program": "dft", "energy_above_hull_meV_per_atom": 0, "magnetic_order": "none"}, "run_times": {"this_property": ["r²SCAN single point with band energies, 5 runs (16 atoms, 48 k-points): from 5 s (bands at 88 k-points) to 12 s (bands at 320 k-points) on 16 vCPUs (AMD EPYC), summing to 49 s.", "BoltzTraP2, band interpolation and Boltzmann transport (16 atoms, 7 bands, 524 irreducible k-points): 7 s on 4 vCPUs (Intel Xeon).", "Together these used 14 vCPU-minutes."]}}